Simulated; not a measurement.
{"formula": "V5Al2C3", "space_group": "R-3m", "property": "surface energy and work function", "of": {"face": "(0 1 -1 2)", "termination": "Al, with V at 0.60 Å, V at 1.06 Å, C at 1.32 Å and VC at 2.02 Å beneath it as cut"}, "method": {"name": "r²SCAN on a slab", "program": "dft", "known_error": "In our r²SCAN tests, work functions were 0.2 eV too low on average and up to 0.7 (37 faces of 16 crystals), and five elements' mean surface energies within 21% of measurement; compounds' are untested."}, "notes": ["The surface stress is rough: in our test on one face of a metal, it went from 0.8 to 1.9 N/m with the mesh and the thickness.", "The cut isn't flat, but goes round some atoms.", "The cut breaks 35.5 V–V (2.79 to 2.90 Å), 13.3 V–C (1.99 to 2.08 Å), 8.9 Al–Al (2.90 Å) and 8.9 V–Al (2.73 Å) bonds per nm², for the two new faces together.", "The slab is bare and stoichiometric. A learned potential (PET-OMat) chose its cut and starting positions, from which r²SCAN relaxed it. A reconstruction may have been missed, and no other thickness was tried."], "values": {"surface_energy_J_per_m2": 2.24, "work_function_eV": 4.28, "tensile_surface_stress_averaged_over_directions_N_per_m": 1.6, "outer_atoms_move_out_from_slab_middle_A": {"Al": -0.17}}, "structure": {"cell": {"a": 2.899, "c": 46.419}, "sites": [["V", "3a", 0, 0, 0], ["V", "6c", 0, 0, 0.1907], ["V", "6c", 0, 0, 0.2836], ["Al", "6c", 0, 0, 0.0962], ["C", "3b", 0, 0, 0.5], ["C", "6c", 0, 0, 0.3599]], "relaxed_in": "r²SCAN", "starting_structure": "a calculated one, made by putting other elements into a structure from the Materials Project or the Crystallography Open Database and relaxing it with the learned potential PET-OMat", "slab": {"atoms": 50, "thickness_A": 12.5, "surface_cell": {"a": 2.9, "b": 15.56, "gamma": 90.0}}}, "ground_state": {"method": "r²SCAN", "program": "dft", "energy_above_hull_meV_per_atom": 3, "magnetic_order": "none"}, "run_times": {"this_property": ["The learned potential PET-OMat, first guess at the structure, which DFT may not use (10 atoms): 8 s on 4 vCPUs (Intel Xeon).", "The learned potential PET-OMat, screening and relaxations of candidate slabs, 3 runs (at most 112 atoms): from 86 s (1 face) to 4.9 min (14 faces) on 16 vCPUs (AMD EPYC), summing to 8.3 min.", "r²SCAN relaxation in a fixed cell, 3 runs (cell with vacuum): from 7 s (10 atoms, 169 k-points, 4 steps) to 2.2 min (50 atoms, 39 k-points, 5 steps) on 16 vCPUs (AMD EPYC), summing to 3.0 min.", "r²SCAN single point (10 atoms, 361 k-points, cell with vacuum): 19 s on 4 vCPUs (AMD EPYC).", "r²SCAN single point, 5 runs: from 19 s (10 atoms, 1,805 k-points) to 2.0 min (50 atoms, 76 k-points, cell with vacuum) on 16 vCPUs, summing to 4.5 min.", "Together these used 4.3 vCPU-hours.", "These runs were for 3 cuts of its faces together."]}}